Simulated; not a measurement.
{"formula": "Zr2Ta2Rh", "space_group": "I4/mmm", "property": "orbital make-up of the electronic states", "method": {"name": "r²SCAN, with Löwdin's projections of the states", "program": "our DFT code", "known_error": "In our tests on 61 crystals, our DFT code and VASP agreed within 0.05 eV on a centre and 1 point on a share nine times in ten, but another choice of orbitals often changes a share by 10 to 60% of itself, and typically moves a centre by 0.1 eV, or by 0.3 for an early metal's d and 0.7 for a metal's p."}, "notes": ["Our DFT code projects the states on free atoms' orbitals, made orthogonal by Löwdin's method, and our own script averages over energy, so counts and shares are approximate.", "A shell's centre is the mean energy of the middle 80% of its filled states, over all its element's atoms, and its marks are the means around their 10% and 90% points. Its count includes its share of the bonds, so a formally empty shell has one too.", "Energies are from the Fermi level, and states are counted down to −12 eV, or −17 for Zr 4d and Ta 5d. A shell may have gaps between its marks, so its centre is a mean and needn't be a level. Weight in a distant band can pull a mark far out, and the centre too.", "Densities of states are of both spins, and are converged to about 5%, except beside narrow peaks and in dips. Those at the Fermi level are averaged over about 0.1 eV, so beside a steep edge they take in its tail.", "The rest of the states lies in shells that aren't named, such as most elements' outer s, or in no orbital, as between the atoms. Most metals' empty p shells aren't projected on, so their neighbours' counts and shares take in part of that weight.", "These states are calculated without spin–orbit coupling, which would split Ta 5d."], "structure": {"cell": {"a": 3.34, "c": 16.751}, "sites": [["Zr", "4e", 0, 0, 0.4033], ["Ta", "4e", 0, 0, 0.2052], ["Rh", "2a", 0, 0, 0]], "relaxed_in": "r²SCAN", "starting_structure": "a calculated one from the Alexandria database"}, "values": {"filled_shells": {"Zr 4d": {"electrons_per_atom": 3.0, "centre_eV": -2.04, "lower_mark_eV": -4.0, "upper_mark_eV": -0.4}, "Ta 5d": {"electrons_per_atom": 4.0, "centre_eV": -1.61, "lower_mark_eV": -3.5, "upper_mark_eV": -0.4}, "Rh 4d": {"electrons_per_atom": 8.4, "centre_eV": -2.89, "lower_mark_eV": -4.0, "upper_mark_eV": -1.3}}, "states_at_the_fermi_level_per_eV_per_atom": 0.97, "mean_states_per_eV_per_atom_in_ranges_from_the_fermi_level": {"−1.5 to 0 eV": 1.17, "−0.3 to 0 eV": 1.04, "0 to 0.3 eV": 0.83, "0 to 1.5 eV": 0.78}, "shares_at_the_fermi_level_percent": {"Ta 5d": 41, "Zr 4d": 35, "Rh 4d": 9, "the rest": 16}, "states_at_the_fermi_level_per_eV_per_atom_of_its_element": {"Zr 4d": 0.84, "Ta 5d": 0.99, "Rh 4d": 0.45}}, "ground_state": {"method": "r²SCAN", "program": "our DFT code", "energy_above_hull_meV_per_atom": 26, "magnetic_order": "none"}, "notes_on_the_results": {"notes": ["Within 1.5 eV of the Fermi level the density of states, per eV and atom and averaged over about 0.1 eV, is highest (1.46) at −0.85 eV. It stays above half of that from −1.83 to +0.28 eV, which reaches beyond those 1.5 eV. Within 1.5 eV of the Fermi level it is lowest (0.54) at +1.00 eV."]}, "run_times": {"this_property": ["Our DFT code, r²SCAN single point with density of states (5 atoms, 11×11×11 k-mesh, 20×20×20 k-mesh for the density of states): 14 s on 16 vCPUs (AMD EPYC)."]}}